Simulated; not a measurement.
{"formula": "SrClF", "space_group": "P4/nmm", "property": "point defect", "of": {"defect": "F vacancy"}, "method": {"name": "DD-RSH-CAM supercell at one k-point, with the atoms held where r²SCAN left them after a search in PBEsol, and corrected for its size", "program": "VASP 6.6.1, with our DFT code for the band gap and the permittivities, and pydefect 0.10.1 for the correction", "known_error": "Seven anion vacancies' levels were 0.2 eV from measured ones on average."}, "notes": ["Charges from +1 to −1 were calculated, in a supercell of 48 atoms whose images lie 10.8 Å apart. There, at one mean-value k-point, away from Γ, VASP relaxed six defect structures with PBEsol, and then, with r²SCAN, the best at each charge that the defect held. A relaxation stops, often at its first step in the second functional, once it is predicted to gain under 4 meV more in the first or 8 meV in the second, and that gain is counted. One that runs out of steps may have up to 50 meV left. The size correction (after Kumagai and Oba) uses a static permittivity of 8.1.", "In our tests on seven alkali halides, DD-RSH-CAM's gap was within 0.45 eV of the measured one in five, and 0.8 and 1.3 eV too wide in the two fluorides. So this gap may be too wide, and levels may lie nearer one edge or both than is given.", "The remaining notes are on the crystal's structure and ground state.", "The gap of a halide in r²SCAN is typically 25 to 35% too narrow, by our tests."], "values": {"host_band_gap_eV": 9.41, "stable_charges": [1, 0, -1], "transition_levels": [{"charges": "+1/0", "above_valence_band_eV": 6.72, "below_conduction_band_eV": 2.69}, {"charges": "0/-1", "above_valence_band_eV": 8.25, "below_conduction_band_eV": 1.16}]}, "structure": {"origin_choice": 2, "cell": {"a": 4.124, "c": 6.98}, "sites": [["Sr", "2c", 0.25, 0.25, 0.2002], ["Cl", "2c", 0.25, 0.25, 0.6453], ["F", "2a", 0.75, 0.25, 0]], "relaxed_in": "r²SCAN", "starting_structure": "a measured one from the Crystallography Open Database"}, "ground_state": {"method": "r²SCAN", "program": "our DFT code", "energy_above_hull_meV_per_atom": 0, "magnetic_order": "none"}, "notes_on_the_results": {"notes": ["VASP then ran DD-RSH-CAM on three of the defect's structures and on the perfect cell, with the atoms held. Those are the states that were stable in r²SCAN or might become so, and the hybrid hasn't tested any other charge. The valence-band top is the perfect cell's highest level, moved by r²SCAN's step from its k-point to the true top, and the gap of 9.4 eV is DD-RSH-CAM's by our DFT code. DD-RSH-CAM's share of exact exchange falls from 100% at short range to 36% at long range, which is the inverse of the crystal's electronic permittivity, and is half way between at 0.3 Å.", "As the Fermi level rises through the gap, the defect's charge goes from +1 to 0, then −1. (+1/0) lies 6.72 eV above the valence-band top and 2.69 eV below the conduction-band bottom. (0/−1) lies 8.25 eV above the valence-band top and 1.16 eV below the conduction-band bottom.", "Counting from the valence-band top, the study from r²SCAN's energies, in HSE06's gap of 7.4 eV, has (+1/0) at 5.35 eV; (0/−1) at 6.91 eV. That puts (+1/0) 2.02 eV and (0/−1) 0.46 eV below HSE06's conduction-band bottom.", "At a charge of +1, its 4 nearest Sr (at first 2.49 Å away) move about 0.2 Å outwards, and its 4 nearest F (at first 2.92 Å away) move about 0.1 Å inwards. At a charge of 0, with one unpaired electron and 77% of the atoms' spin on four Sr, its 4 nearest Sr (at first 2.49 Å away) move by under 0.05 Å on average, and its 4 nearest F (at first 2.92 Å away) move by under 0.05 Å on average. At a charge of −1, its 4 nearest Sr (at first 2.49 Å away) move about 0.1 Å inwards, and its 4 nearest F (at first 2.92 Å away) move about 0.05 Å outwards."]}, "run_times": {"this_property": ["Our DFT code, r²SCAN DFPT permittivity and Born charges with their ground state (6 atoms, 72 k-points, further k-points of its own for the field's response): 10 s on 4 vCPUs (AMD EPYC).", "Our DFT code, RPA@r²SCAN dielectric matrix at one q-point with its ground state (6 atoms, 4 k-points, 1,065 empty bands, 150 eV screening cutoff): 6 s on 16 vCPUs (AMD EPYC).", "Our DFT code, DD-RSH-CAM single point (6 atoms, 75 k-points): 10 s on 16 vCPUs (Intel Xeon).", "Our DFT code, r²SCAN single point (6 atoms, 72 k-points): 8 s on 4 vCPUs (Intel Xeon).", "Our DFT code, HSE06 single point (6 atoms, 75 k-points): 8 s on 16 vCPUs (Intel Xeon).", "Our DFT code, r²SCAN single point with band energies (6 atoms, 245 k-points, bands at 4 k-points): 9 s on 4 vCPUs (Intel Xeon).", "Our DFT code, r²SCAN DFPT Γ-point phonons, permittivity and Born charges with their ground state (6 atoms, 72 k-points, further k-points of its own for the field's response): 15 s on 4 vCPUs (AMD EPYC).", "pydefect, finite-size charge corrections, 7 runs: 2 s each on 4 vCPUs (AMD EPYC), summing to 14 s.", "Its runs, timed or not, include those on the perfect crystal, and the semilocal search for the defect's structures."]}}